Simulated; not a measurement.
{"formula": "Pa6P2Te3S", "space_group": "C2/m", "property": "orbital make-up of the electronic states", "method": {"name": "r²SCAN+rVV10, with Löwdin's projections of the states", "program": "our DFT code", "known_error": "In our tests on 61 crystals, our DFT code and VASP agreed within 0.05 eV on a centre and 1 point on a share nine times in ten, but another choice of orbitals often changes a share by 10 to 60% of itself, and typically moves a centre by 0.1 eV, or by 0.3 for an early metal's d and 0.7 for a metal's p."}, "notes": ["Our DFT code projects the states on free atoms' orbitals, made orthogonal by Löwdin's method, and our own script averages over energy, so counts and shares are approximate.", "A shell's centre is the mean energy of the middle 80% of its filled states, over all its element's atoms, and its marks are the means around their 10% and 90% points. Its count includes its share of the bonds, so a formally empty shell has one too.", "Energies are from the Fermi level, and states are counted down to −12 eV, or −17 for Pa 6d, P 3p, Te 5s, Te 5p and S 3p. A shell may have gaps between its marks, so its centre is a mean and needn't be a level. Weight in a distant band can pull a mark far out, and the centre too.", "In reality the 5f states of Pa are much changed by spin–orbit coupling and by correlation, which are left out, so their figures are only a rough guide.", "Densities of states are of both spins, and are converged to about 5%, except beside narrow peaks and in dips. Those at the Fermi level are averaged over about 0.1 eV, so beside a steep edge they take in its tail.", "The rest of the states lies in shells that aren't named, such as most elements' outer s, or in no orbital, as between the atoms. Most metals' empty p shells aren't projected on, so their neighbours' counts and shares take in part of that weight.", "The d shell of Pa is wide enough to take in part of the neighbours' states, so its weight in the filled states and at the Fermi level can be too high.", "These states are calculated without spin–orbit coupling, which would split Te 5p.", "The remaining notes are on the crystal's structure and ground state.", "Few compounds of Pa have been made, so a missing competing phase is likelier than usual.", "DFT can miss strong correlation in the 5f bands of protactinium, so the real states at the Fermi level may be quite different."], "structure": {"cell": {"a": 7.01, "b": 12.153, "c": 7.373, "beta": 108.51}, "sites": [["Pa", "4i", 0.236, 0, 0.2028], ["Pa", "8j", 0.233, 0.3339, 0.2015], ["P", "4g", 0, 0.1662, 0], ["Te", "2c", 0, 0, 0.5], ["Te", "4h", 0, 0.332, 0.5], ["S", "2b", 0, 0.5, 0]], "relaxed_in": "r²SCAN+rVV10", "starting_structure": "a calculated one from the Alexandria database"}, "values": {"filled_shells": {"Pa 6d": {"electrons_per_atom": 3.1, "centre_eV": null, "lower_mark_eV": null, "upper_mark_eV": -0.4}, "Pa 5f": {"electrons_per_atom": 1.7, "centre_eV": -1.06, "lower_mark_eV": -4.1, "upper_mark_eV": -0.1}, "P 3p": {"electrons_per_atom": 3.1, "centre_eV": -3.59, "lower_mark_eV": -5.0, "upper_mark_eV": -2.9}, "Te 5s": {"electrons_per_atom": 1.5, "centre_eV": -12.42, "lower_mark_eV": -12.7, "upper_mark_eV": -11.3}, "Te 5p": {"electrons_per_atom": 4.0, "centre_eV": -4.14, "lower_mark_eV": -5.6, "upper_mark_eV": -2.9}, "S 3p": {"electrons_per_atom": 3.9, "centre_eV": -5.52, "lower_mark_eV": -6.2, "upper_mark_eV": -4.0}}, "states_at_the_fermi_level_per_eV_per_atom": 1.61, "mean_states_per_eV_per_atom_in_ranges_from_the_fermi_level": {"−1.5 to 0 eV": 0.75, "−0.3 to 0 eV": 1.31, "0 to 0.3 eV": 2.09, "0 to 1.5 eV": 3.87}, "shares_at_the_fermi_level_percent": {"Pa 5f": 78, "Pa 6d": 18, "the rest": 3}, "states_at_the_fermi_level_per_eV_per_atom_of_its_element": {"Pa 6d": 0.59, "Pa 5f": 2.51, "P 3p": 0.033, "Te 5s": 0.005, "Te 5p": 0.021, "S 3p": 0.026}}, "ground_state": {"method": "r²SCAN+rVV10", "program": "our DFT code", "energy_above_hull_meV_per_atom": 28, "magnetic_order": "none"}, "notes_on_the_results": {"notes": ["Part of Pa 6d lies far down, among the s bands, which pull its lower mark down to −9.4 eV, and can pull its centre too, which comes out at −3.35 eV, so neither is given as a value.", "Within 1.5 eV of the Fermi level the density of states, per eV and atom and averaged over about 0.1 eV, is highest (5.86) at +0.75 eV. It stays above half of that from +0.43 to +1.23 eV. Within 1.5 eV of the Fermi level it is lowest (0.25) at −0.95 eV."]}, "run_times": {"this_property": ["Our DFT code, r²SCAN+rVV10 single point with density of states (12 atoms, 180 k-points, 1,210-point k-mesh for the density of states): 1.8 min on 16 vCPUs (Intel Xeon)."]}}